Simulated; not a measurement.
{"formula": "Cs3Bi2I6Cl3", "space_group": "P-3m1", "property": "the gap, split-off energies, and Rashba and valley splittings of an insulator", "method": {"name": "a study of the band edges with spin–orbit coupling, starting from the crystal as relaxed in r²SCAN+rVV10", "program": "dft", "settings": {"functional": "r2SCAN"}, "run_in": "r²SCAN with spin–orbit coupling", "as_run": ["The DFT code calculated the crystal again in r²SCAN with spin–orbit coupling, self-consistently and with no atom moved."], "in_general": "The DFT code finds the band edges self-consistently with spin–orbit coupling, on the ground state's structure. A Rashba or other linear coefficient is half the slope at which the spins' branches part, from where time reversal joins them. In r²SCAN, split-off energies lie typically 5% under the measurements in Carrier and Wei (arXiv:cond-mat/0403409). One giant Rashba splitting matches Sakano's photoemission (arXiv:1205.3005). The gaps are too narrow. The DFT code gives the levels and spins. Our own scripts take their differences and slopes, and take the crystal field out of a split-off energy by Hopfield's model."}, "notes": ["The DFT code calculated the crystal again in r²SCAN with spin–orbit coupling, self-consistently and with no atom moved.", "The crystal has an inversion, which with time reversal keeps every level twofold, so no band's spins are split."], "values": {"band_gap_with_spin–orbit_coupling_in_r²SCAN_in_eV": 1.57, "split-off_energy_of_the_valence_edge_in_r²SCAN_in_eV": null, "spin_splitting_at_the_valence_edge_in_r²SCAN_in_meV": 0, "linear_coefficient_of_the_valence_edge's_spin_splitting_in_r²SCAN_in_eV_Å": 0, "share_of_Rashba's_pattern_in_the_valence_edge's_spins_in_r²SCAN_in_%": 0, "share_of_the_valence_edge's_spins_on_one_axis_in_r²SCAN_in_%": null, "overall_share_of_the_valence_edge's_spins_on_one_axis_in_r²SCAN_in_%": null, "split-off_energy_of_the_conduction_edge_in_r²SCAN_in_eV": null, "spin_splitting_at_the_conduction_edge_in_r²SCAN_in_meV": 0, "linear_coefficient_of_the_conduction_edge's_spin_splitting_in_r²SCAN_in_eV_Å": 0, "share_of_Rashba's_pattern_in_the_conduction_edge's_spins_in_r²SCAN_in_%": 0, "share_of_the_conduction_edge's_spins_on_one_axis_in_r²SCAN_in_%": null, "overall_share_of_the_conduction_edge's_spins_on_one_axis_in_r²SCAN_in_%": null, "valley_splitting_of_the_valence_edge_in_r²SCAN_in_meV": 0}, "structure": {"cell": {"a": 8.231, "c": 9.941}, "sites": [["Cs", "1a", 0, 0, 0], ["Cs", "2d", "1/3", "2/3", 0.3148], ["Bi", "2d", "1/3", "2/3", 0.8353], ["I", "6i", 0.163, 0.837, 0.67], ["Cl", "3e", 0.5, 0, 0]], "relaxed_in": "r²SCAN+rVV10", "starting_structure": "a calculated one, made by putting other elements into a structure from the Materials Project or the Crystallography Open Database and relaxing it with the learned potential PET-OMat"}, "notes_on_the_results": {"notes": ["Band gap with the coupling: 1.57 eV, indirect, from a point near k = (0.08, 0.04, 0) to A, against 2.29 eV without it. At the conduction edge's k-point the direct gap is only 59 meV wider. Here k is in the reciprocal axes of the conventional cell.", "Without the coupling, the conduction edge at Γ has three levels within 1.11 eV. With it, the second pair of levels there lies 1.20 eV higher than the first, and the third 1.48 eV higher. The closest fit to one threefold level has a split-off energy of 740 meV. That doesn't count as a value, since levels so far apart may be unrelated, and fit by chance.", "Without the coupling, the valence edge isn't a threefold level that lies clear of the other bands, so it gets no split-off energy."]}, "run_times": {"this_calculation": ["r²SCAN single point, 2 runs (14 atoms): 7 s (18 k-points) and 14 s (100 k-points) on 4 vCPUs (AMD EPYC).", "r²SCAN single point with band energies (14 atoms, 18 k-points, bands at 50 k-points): 16 s on 16 vCPUs (Intel Xeon).", "r²SCAN single point with band energies, 2 runs (14 atoms, 18 k-points): 13 s (bands at 21 k-points) and 15 s (bands at 19 k-points) on 4 vCPUs (AMD EPYC).", "r²SCAN+SOC single point with band energies (14 atoms, 18 k-points, with a search for the band edges over many further k-points): 39 s on 16 vCPUs (Intel Xeon).", "Together these used 18 vCPU-minutes."]}}